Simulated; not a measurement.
{"formula": "Sr2Hf3O8", "space_group": "C2/m", "property": "Bader charges", "method": {"name": "r²SCAN, with Bader's analysis of the density", "program": "our DFT code", "known_error": "In our tests on over 100 crystals, our DFT code's and VASP's mean charges of an element differed by 0.01 e in the median, and by about 0.3 e at most, in perchlorates, where our DFT code's match a calculation with all the electrons."}, "notes": ["A Bader charge is not an oxidation state: in a salt it's usually smaller, and in an alloy it also counts how the atoms share the space.", "Our own script averages the atoms' charges, and gives any maximum of the density on a bond between two like atoms of a non-metal or metalloid to those atoms.", "The values leave out spin–orbit coupling.", "The remaining notes are on the crystal's structure and ground state.", "The gap in r²SCAN is typically 20 to 30% too narrow, by our tests."], "values": {"mean_charges_e": {"Sr": 1.65, "Hf": 2.66, "O": -1.41}, "mean_basin_volumes_Å3": {"Sr": 18.0, "Hf": 10.2, "O": 16.3}}, "structure": {"cell": {"a": 11.859, "b": 6.515, "c": 5.451, "beta": 110.71}, "sites": [["Sr", "4i", 0.2798, 0, 0.8409], ["Hf", "2a", 0, 0, 0], ["Hf", "4h", 0, 0.2629, 0.5], ["O", "4i", 0.0961, 0, 0.4071], ["O", "4i", 0.3969, 0, 0.5445], ["O", "8j", 0.1027, 0.2169, 0.8912]], "relaxed_in": "r²SCAN", "starting_structure": "a calculated one from the Alexandria database"}, "ground_state": {"method": "r²SCAN", "program": "our DFT code", "energy_above_hull_meV_per_atom": 69, "magnetic_order": "none"}, "run_times": {"this_property": ["Our DFT code, r²SCAN single point with Bader charges (13 atoms, 216 k-points): 32 s on 4 vCPUs (AMD EPYC)."]}}